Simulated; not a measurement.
{"formula": "Pd2Si3", "space_group": "P6_3/mmc", "property": "Bader charges", "method": {"name": "r²SCAN, with Bader's analysis of the density", "program": "our DFT code", "known_error": "In our tests on over 100 crystals, our DFT code's and VASP's mean charges of an element differed by 0.01 e in the median, and by about 0.3 e at most, in perchlorates, where our DFT code's match a calculation with all the electrons."}, "notes": ["Sites are numbered by element in the order of the structure's list, and are given only where an element's atoms differ by 0.05 e or more.", "A Bader charge is not an oxidation state: in a salt it's usually smaller, and in an alloy it also counts how the atoms share the space.", "Our own script averages the atoms' charges, and gives any maximum of the density on a bond between two like atoms of a non-metal or metalloid to those atoms.", "Electrons between the atoms, as in an electride, count as an atom's unless the density has a maximum there."], "structure": {"cell": {"a": 3.851, "c": 12.252}, "sites": [["Pd", "4f", "1/3", "2/3", 0.1417], ["Si", "2b", 0, 0, 0.25], ["Si", "4f", "1/3", "2/3", 0.5564]], "relaxed_in": "r²SCAN", "starting_structure": "a calculated one from the Alexandria database"}, "values": {"mean_charges_e": {"Pd": -0.86, "Si": 0.57}, "charges_of_unlike_sites_e": {"Si1": 0.53, "Si2": 0.59}, "mean_basin_volumes_Å3": {"Pd": 18.2, "Si": 14.1}}, "ground_state": {"method": "r²SCAN", "program": "our DFT code", "energy_above_hull_meV_per_atom": 143, "magnetic_order": "none"}, "run_times": {"this_property": ["Our DFT code, r²SCAN single point with Bader charges (10 atoms, 676 k-points): 17 s on 4 vCPUs (AMD EPYC)."]}}